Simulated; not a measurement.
{"material": "amorphous Si₆₈H₂₀N₁₂ at 2.341 g/cm³", "nominal_atomic_percent": {"H": 20.0, "N": 12.0, "Si": 68.0}, "how_its_cells_were_made": "Learned potentials (NEPs) cooled 6 melts of about 116 atoms (starting temperature 2700 to 3100 K) at 5.9 to 27 K/ps, at the stated density. Of several coolings of each, the amorphous one of lowest energy was annealed by the learned potential PET-MAD. The amorphous ones were 6 from NEP89. VASP, in r²SCAN+rVV10 without spin, then relaxed each glass's atoms at 0 K. Springs hindered gas molecules from forming while it was hot. The density is an input. So fast a quench leaves far more dangling bonds than a real film has, and the composition may really crystallise or unmix.", "cell": "Number 6 of 6. One cell's values scatter about the glass's.", "atoms_in_the_cell": {"H": 24, "N": 14, "Si": 80}, "structure": {"method": "A learned potential's quench, last relaxed in r²SCAN+rVV10 by our DFT code.", "cubic_cell_side_angstrom": 12.051, "positions_angstrom": {"H": [[5.43, 0.69, 2.23], [5.87, 11.64, 11.89], [7.31, 1.16, 11.54], [5.69, 9.32, 11.27], [5.9, 2.58, 6.75], [8.92, 0.21, 8.93], [3.26, 10.9, 1.48], [1.38, 7.47, 2.88], [7.66, 10.44, 8.45], [8.53, 8.8, 5.22], [11.45, 11.55, 6.58], [9.07, 11.13, 5.53], [10.71, 1.84, 8.2], [8.17, 7.31, 3.34], [2.28, 2.81, 2.51], [5.75, 3.56, 4.67], [0.71, 1.4, 7.04], [9.91, 11.88, 3.5], [5.29, 1.07, 4.83], [7.68, 1.33, 4.58], [9.41, 0.12, 7.05], [8.33, 9.34, 3.15], [1.62, 8.5, 0.87], [7.61, 8.3, 0.15]], "N": [[8.36, 2.45, 7.42], [6.65, 10.95, 4.33], [6.21, 9.88, 1.74], [6.27, 1.52, 9.16], [5.89, 8.38, 4.08], [8.49, 3.02, 10.16], [5.14, 11.0, 8.86], [11.9, 3.18, 3.33], [5.87, 7.07, 1.67], [3.96, 10.32, 4.78], [3.64, 8.54, 2.52], [10.64, 1.79, 5.61], [5.98, 9.49, 6.67], [6.72, 0.18, 6.78]], "Si": [[0.3, 11.12, 0.11], [1.08, 8.1, 10.08], [2.04, 9.81, 7.23], [3.61, 6.72, 6.98], [3.34, 1.0, 7.41], [10.54, 7.71, 1.48], [10.32, 10.04, 0.93], [4.95, 2.11, 2.16], [1.51, 3.2, 9.62], [10.36, 5.17, 8.61], [9.77, 1.85, 1.26], [3.62, 5.13, 3.21], [0.14, 9.62, 8.59], [6.98, 2.24, 10.58], [12.04, 3.03, 11.35], [8.78, 8.31, 9.72], [10.09, 8.88, 7.86], [11.84, 6.99, 11.69], [6.81, 1.72, 7.54], [3.25, 3.02, 6.27], [11.19, 3.28, 4.92], [2.39, 7.57, 1.75], [9.74, 0.03, 10.16], [8.72, 10.18, 11.22], [0.52, 4.68, 8.17], [6.44, 10.8, 7.7], [9.12, 5.88, 0.75], [3.32, 0.81, 11.04], [1.36, 0.23, 4.24], [0.02, 1.29, 0.87], [1.05, 2.03, 2.79], [11.6, 9.34, 4.76], [9.22, 11.79, 2.17], [12.0, 0.73, 5.95], [0.23, 4.81, 2.76], [5.2, 8.25, 7.69], [1.69, 5.62, 4.43], [2.84, 9.29, 3.87], [1.9, 6.5, 8.61], [8.54, 3.74, 8.58], [3.7, 2.84, 0.26], [5.8, 5.68, 2.78], [3.26, 4.84, 9.6], [6.61, 3.74, 1.72], [11.96, 7.14, 5.44], [0.82, 10.3, 3.16], [4.78, 0.6, 9.23], [9.8, 2.24, 11.02], [6.46, 10.29, 0.05], [4.38, 3.14, 4.19], [9.53, 9.75, 5.77], [1.11, 4.03, 6.04], [6.6, 0.42, 5.06], [10.15, 6.75, 6.93], [7.1, 6.94, 0.47], [5.74, 3.84, 11.59], [9.42, 4.78, 4.29], [2.95, 11.42, 5.76], [10.83, 6.48, 3.45], [7.0, 7.01, 4.23], [2.18, 7.95, 5.68], [5.6, 9.76, 5.02], [5.98, 6.03, 10.77], [11.99, 11.56, 9.84], [3.11, 8.88, 10.87], [1.76, 0.94, 9.23], [6.87, 5.14, 7.72], [6.83, 7.15, 8.92], [9.75, 1.54, 7.08], [8.14, 5.92, 5.91], [3.82, 6.52, 11.24], [9.91, 6.38, 10.59], [8.91, 3.89, 2.12], [0.61, 4.97, 0.48], [4.48, 4.64, 7.53], [3.92, 9.72, 8.85], [2.67, 10.86, 0.1], [2.89, 5.29, 0.95], [7.41, 10.48, 2.86], [5.36, 8.51, 2.41]]}}, "density": {"method": "It's an input.", "g_per_cm3": 2.34}, "pressure": {"method": "The static pressure at that density, in r²SCAN+rVV10 by our DFT code.", "known_error": "It was within 1.5 GPa of VASP's in 19 films. It depends on the quench, and isn't a prediction of a deposited film's stress.", "gpa": 2.3}, "thermal_conductivity": {"method": "Calculated by the harmonic theory of Allen and Feldman, in r²SCAN+rVV10 without spin, by our plane-wave PAW DFT code. That relaxed the cell's atoms again at its volume, to 0.003 eV/Å, and found its force constants by perturbation theory, at 500 eV and the k-point (¼, ¼, ¼). They were interpolated to 4×4×4 wavevectors, with the long-ranged forces of the Born charges. A mode's diffusivity sums its couplings to the others by the heat flux, and we gave that sum's delta function a Gaussian's standard deviation of 1.2 meV, which is four spacings of the lower half of the modes. The modes have Bose–Einstein statistics, and the structure is frozen at every temperature. Anharmonicity, the long free paths of sound waves, any electrons' heat and a film's interfaces are left out.", "known_error": "It failed its check, and can read far too low. For 17 films of silicon nitride, silicon and carbon at room temperature, it gave a median 0.7 of the measured value, and 0.4 to 1.0 for eight in ten. It told them apart no better than one constant does. Hydrogenated silicon came out at a third of the measured value, and a bulk diamond-like carbon at under a tenth. Three carbon films read 0.8 to 1.5 at room temperature, and 0.4 to 0.9 at 100 K.", "cautions": ["Some of these results are doubtful; see the notes after them."], "at_300_k_w_per_m_k": 0.652, "along_x_y_and_z_at_300_k_w_per_m_k": [0.655, 0.658, 0.644], "by_temperature_w_per_m_k": {"100 K": 0.38, "150 K": 0.503, "200 K": 0.577, "250 K": 0.622, "300 K": 0.652, "400 K": 0.687, "500 K": 0.705, "600 K": 0.716}, "notes_on_the_results": {"cautions": ["In this cell, halving or doubling the Gaussian changes the value at 100 K by 14%."]}}, "dielectric_response": {"method": "Perturbation theory in r²SCAN+rVV10 by our DFT code, on a shifted 2×2×2 mesh, with the ions' part from the harmonic modes at Γ. One soft mode can dominate that part in a cell.", "known_error": "These weren't checked against measurements, and defect levels in a quenched cell's gap can inflate them. In 16 cells the electronic constant was a median 7% above that of a method in VASP, and the static one 11%.", "electronic_dielectric_constant": 13.5, "static_dielectric_constant": 15.8, "mean_born_charges_e": {"H": -0.68, "N": -3.31, "Si": 0.78}}, "run_times": ["r²SCAN+rVV10 relaxation, perturbation theory with a field and Allen–Feldman sums in our DFT code (118 atoms): 2,085 s on 16 vCPUs (AMD EPYC)."]}